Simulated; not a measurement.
{"material": "amorphous SiO₂/largely crystalline HfO₂ with an oxide layer of 75% Dy and 25% Sc", "family": "dipole layers between amorphous silica and largely crystalline hafnia", "design": {"dopant": "Sc", "codopant": "Dy", "share": 75}, "added_cations_1e14_per_cm2": {"Dy": 5.44, "Sc": 1.81}, "method": "Learned potentials made this structure. NEP89 quenched the two films, and PET-MAD relaxed them, and then, with every mass set to 25 u, melted the middle of the stack at 5000 K, held it at 3200 K for 4.5 ps, cooled it to 1400 K in 9 ps and then to 100 K, and relaxed it. r²SCAN in our DFT code at 500 eV (PAW, Γ point, dipole correction) then relaxed it for up to 12 steps, towards 0.12 eV/Å. Atoms tagged 0 stayed where the potentials put them, and those tagged 2 moved as one body. The undoped stacks' and crystalline oxides' values were calculated beforehand in our DFT code, with the same PAW files. A threshold shift is the vacuum step of a blank, which is the same stack with a layer of HfO₂, less this stack's. The learned potential is poor for open 4f shells, so it melted Y in place of Dy, and only the DFT relaxation tells the two apart. There Dy is trivalent, with its 4f electrons held in the core, so their levels are left out of the gap.", "check_against_measurements": "This method missed its check: for six elements, differences between mean shifts were 0.32 V off, where 0.25 was allowed and predicting no change gives 0.44. That supports a large change's direction, and not its size. The other quantities are unchecked. Measured with Dy alone, in other stacks: about −0.25 V from a 1 nm cap, of which an unknown share reached the interface (Van Elshocht et al., Journal of Vacuum Science and Technology B 27, 209, 2009). Measured with Sc alone, in other stacks: −0.05 V for a whole film of its oxide, with fixed charge taken out (Adachi et al., ECS Transactions 11(4), 157, 2007).", "limits": "There is no silicon channel, gate metal or fixed charge, and the layer was put at the interface by hand. The potentials have no explicit long-range electrostatics. PET-MAD's energies favour large dipoles more than r²SCAN's do, so it probably exaggerates differences between layers. The slab's free faces can set its gap. The melt's height is fixed by an assumed volume for each oxide, which the added thickness mostly repeats.", "note": "This is one small glass. Its step scatters from glass to glass by 0.6 to 1.2 V, depending on the layer, so only the mean of many is a prediction. A state's shares are as our DFT code divides it among the atoms, and another division would give other shares.", "caution": "Some of these results are doubtful; see the notes after them.", "zero_of_the_shifts": "The blank only adds HfO₂ to HfO₂, which should shift nothing, yet its vacuum step lies 0.26 ± 0.05 V from that of the stack with no layer, for an unknown cause. So the zero of these shifts is unsure by about that much, and those from the blank were mostly more negative than the measured ones.", "threshold_shift_of_all_cells_V": {"mean": -0.432, "standard_error": 0.078, "cells": 127, "mean_from_the_stack_with_no_layer": -0.169}, "r2SCAN": {"vacuum_step_hafnia_less_silica_eV": -1.845, "slab_gap_eV": 4.2, "highest_filled_state_shares": {"O": 0.96, "Si": 0.02, "Hf": 0.01, "Dy": 0.01, "Sc": 0.0}, "lowest_empty_state_shares": {"O": 0.38, "Si": 0.0, "Hf": 0.59, "Dy": 0.0, "Sc": 0.02}, "threshold_shift_V": -0.079, "largest_force_left_eV_per_angstrom": 0.069, "dopants": {"Dy": {"effective_coordination_number": 5.4, "oxygen_bond_angstrom": 2.249, "share_of_its_oxygens_on_Si": 0.5, "share_of_its_oxygens_on_Hf": 0.64}, "Sc": {"effective_coordination_number": 4.44, "oxygen_bond_angstrom": 2.082, "share_of_its_oxygens_on_Si": 0.38, "share_of_its_oxygens_on_Hf": 0.62}}, "Si_O_Si_bridges": 41, "oxygens_on_one_Si": 14, "O_O_bonds": 0}, "structure_from_the_learned_potentials": {"cell_angstrom": [10.5, 10.5, 29.0], "elements": "O O O O O Si O Si O O O O Si O Si O Si O Si O O O O Si O Si Si Si O Si O O O Si O Si Si O Si Si O O Si O O Si O Si O O O O O O O Si Si O O O O Si O O O O O O Si O O Si O O O O Hf O Hf Hf Hf Hf O O O O O O O Hf O O O O O O Hf O Hf Hf O O O O O O Hf O O O O Hf O Hf O O O Hf O Hf O O O O Hf O O O O O Hf Hf Hf O O Hf Hf O O Hf O Hf Hf Hf O Dy Dy Dy O O O Dy O O O O O O Dy Dy O Sc Sc O", "tags": "11101000101010011001111111101001000111111101001000110011101000000100001011211122222121222121112122121111212211212121222222112212221211111211211211111111111111111111", "positions_angstrom": [[5.412, 2.923, 11.82], [2.487, 7.899, 10.085], [5.811, 6.041, 12.062], [7.817, 4.798, 8.05], [0.067, 4.15, 12.122], [1.522, 1.25, 6.3], [5.402, 3.393, 7.794], [4.64, 0.647, 6.431], [6.828, 8.401, 11.828], [2.52, 8.545, 5.48], [3.951, 1.871, 10.042], [1.077, 5.396, 6.78], [4.38, 0.463, 9.462], [9.558, 6.74, 8.012], [8.636, 4.002, 6.894], [8.028, 1.999, 11.382], [5.054, 6.111, 13.533], [3.071, 0.876, 6.186], [10.462, 2.067, 8.653], [4.42, 9.311, 12.79], [2.381, 3.552, 16.43], [7.472, 6.616, 9.884], [6.406, 0.509, 12.712], [9.959, 5.59, 11.648], [0.254, 1.634, 11.859], [0.81, 3.201, 16.15], [5.758, 9.672, 11.947], [1.106, 8.886, 6.197], [8.444, 6.017, 12.184], [4.436, 5.568, 5.798], [0.708, 10.421, 5.737], [0.741, 3.012, 9.758], [4.964, 9.688, 5.797], [10.241, 6.297, 6.592], [1.336, 2.779, 5.694], [9.7, 9.402, 13.335], [4.039, 3.163, 10.956], [9.18, 10.112, 11.945], [6.736, 2.131, 12.392], [9.363, 1.063, 11.197], [4.148, 4.421, 9.901], [9.746, 5.372, 10.059], [2.011, 4.146, 6.326], [9.563, 1.039, 9.558], [1.316, 8.785, 7.824], [4.153, 4.334, 8.278], [2.573, 3.238, 11.719], [5.995, 3.208, 6.269], [0.04, 7.7, 5.814], [4.352, 5.691, 7.419], [0.54, 6.588, 12.361], [0.296, 3.06, 17.772], [7.597, 3.036, 6.164], [9.241, 5.176, 5.925], [2.959, 10.248, 9.304], [0.973, 3.021, 11.363], [7.138, 6.796, 11.485], [9.753, 3.099, 7.635], [0.82, 9.404, 13.424], [5.626, 4.54, 5.404], [3.855, 8.33, 7.719], [4.02, 8.399, 6.089], [4.667, 7.1, 5.353], [5.421, 1.825, 5.665], [1.115, 1.322, 7.845], [5.396, 10.156, 10.434], [2.792, 3.655, 7.68], [5.012, 0.698, 8.015], [2.661, 8.774, 8.741], [3.067, 4.83, 5.284], [6.281, 5.184, 16.749], [8.626, 5.834, 8.98], [7.462, 7.733, 17.74], [5.617, 1.993, 16.259], [2.247, 2.024, 23.714], [4.019, 0.219, 18.047], [3.944, 9.513, 19.615], [7.507, 0.158, 17.905], [7.496, 8.421, 23.287], [2.245, 5.835, 22.192], [0.496, 8.422, 23.29], [0.497, 3.171, 23.289], [7.497, 6.948, 21.899], [6.103, 9.647, 15.326], [0.496, 9.673, 21.705], [3.669, 7.015, 13.541], [0.497, 1.7, 21.9], [5.747, 7.276, 23.713], [0.497, 4.423, 21.707], [5.603, 6.675, 17.935], [9.244, 9.715, 23.66], [2.195, 0.259, 20.038], [2.208, 5.623, 20.159], [2.847, 9.62, 15.529], [9.245, 2.024, 23.713], [9.176, 0.301, 19.996], [3.997, 8.421, 23.29], [7.495, 1.699, 21.899], [5.715, 1.379, 18.148], [5.746, 5.835, 22.191], [3.728, 5.605, 17.975], [2.141, 3.154, 19.709], [5.804, 5.357, 19.785], [0.33, 8.346, 17.524], [2.246, 7.275, 23.716], [9.245, 8.32, 19.564], [5.745, 0.586, 22.189], [9.246, 7.274, 23.715], [5.78, 0.263, 20.034], [9.056, 6.439, 15.972], [3.994, 4.421, 21.708], [0.473, 9.509, 19.428], [7.496, 9.672, 21.703], [2.194, 7.077, 17.397], [3.994, 9.671, 21.706], [7.15, 2.57, 18.951], [2.244, 9.716, 23.664], [2.245, 0.586, 22.19], [0.496, 6.949, 21.9], [9.246, 0.586, 22.188], [5.746, 2.025, 23.714], [5.745, 4.467, 23.666], [5.573, 8.246, 19.405], [9.306, 5.717, 20.075], [7.496, 3.171, 23.29], [3.996, 1.699, 21.9], [0.715, 5.814, 18.067], [3.996, 6.948, 21.903], [7.494, 4.422, 21.706], [2.243, 4.466, 23.666], [7.709, 4.305, 19.655], [9.246, 5.836, 22.19], [7.448, 9.354, 19.471], [9.418, 3.09, 19.871], [8.481, 2.407, 16.54], [4.416, 8.679, 14.895], [3.763, 4.421, 19.631], [9.246, 4.464, 23.663], [0.336, 0.421, 18.005], [9.132, 1.722, 18.382], [5.746, 9.717, 23.663], [0.531, 4.381, 19.547], [9.405, 6.845, 18.099], [3.996, 3.171, 23.291], [0.891, 1.665, 15.662], [7.296, 1.059, 15.181], [4.522, 3.922, 16.122], [0.806, 10.044, 15.721], [4.383, 2.9, 18.449], [4.762, 4.691, 14.172], [2.363, 8.367, 19.044], [2.273, 8.068, 12.192], [5.994, 7.088, 14.482], [4.28, 7.665, 16.768], [7.219, 2.714, 13.803], [9.223, 7.906, 13.757], [8.546, 4.922, 17.946], [9.09, 10.163, 14.706], [2.306, 1.701, 18.148], [7.693, 8.096, 15.334], [1.536, 6.974, 15.532], [8.245, 4.38, 16.106], [0.049, 6.287, 14.563], [10.381, 4.271, 15.337]]}, "structure_after_r2SCAN": {"cell_angstrom": [10.5, 10.5, 29.0], "elements": "O O O O O Si O Si O O O O Si O Si O Si O Si O O O O Si O Si Si Si O Si O O O Si O Si Si O Si Si O O Si O O Si O Si O O O O O O O Si Si O O O O Si O O O O O O Si O O Si O O O O Hf O Hf Hf Hf Hf O O O O O O O Hf O O O O O O Hf O Hf Hf O O O O O O Hf O O O O Hf O Hf O O O Hf O Hf O O O O Hf O O O O O Hf Hf Hf O O Hf Hf O O Hf O Hf Hf Hf O Dy Dy Dy O O O Dy O O O O O O Dy Dy O Sc Sc O", "tags": "11101000101010011001111111101001000111111101001000110011101000000100001011211122222121222121112122121111212211212121222222112212221211111211211211111111111111111111", "positions_angstrom": [[5.411, 2.946, 11.753], [2.484, 7.831, 10.024], [5.814, 6.064, 11.907], [7.817, 4.798, 8.05], [0.046, 4.129, 12.112], [1.522, 1.25, 6.3], [5.402, 3.393, 7.794], [4.64, 0.647, 6.431], [6.862, 8.429, 11.828], [2.52, 8.545, 5.48], [3.913, 1.872, 10.035], [1.077, 5.396, 6.78], [4.389, 0.476, 9.46], [9.558, 6.74, 8.012], [8.636, 4.002, 6.894], [8.028, 2.068, 11.305], [5.03, 6.088, 13.358], [3.071, 0.876, 6.186], [10.462, 2.067, 8.653], [4.439, 9.361, 12.664], [2.35, 3.418, 16.103], [7.526, 6.698, 9.846], [6.444, 0.575, 12.661], [9.947, 5.538, 11.556], [0.203, 1.618, 11.83], [0.779, 3.08, 15.82], [5.803, 9.722, 11.887], [1.106, 8.886, 6.197], [8.435, 5.959, 12.107], [4.436, 5.568, 5.798], [0.708, 10.421, 5.737], [0.75, 2.992, 9.762], [4.964, 9.688, 5.797], [10.241, 6.297, 6.592], [1.336, 2.779, 5.694], [9.661, 9.366, 13.118], [4.007, 3.168, 10.941], [9.094, 10.111, 11.776], [6.748, 2.214, 12.316], [9.325, 1.085, 11.118], [4.112, 4.429, 9.898], [9.729, 5.257, 9.996], [2.011, 4.146, 6.326], [9.531, 1.039, 9.497], [1.316, 8.785, 7.824], [4.153, 4.334, 8.278], [2.552, 3.218, 11.731], [5.995, 3.208, 6.269], [0.04, 7.7, 5.814], [4.352, 5.691, 7.419], [0.542, 6.563, 12.177], [0.27, 2.921, 17.436], [7.597, 3.036, 6.164], [9.241, 5.176, 5.925], [2.983, 10.216, 9.366], [0.959, 2.995, 11.365], [7.162, 6.828, 11.432], [9.753, 3.099, 7.635], [0.775, 9.406, 13.172], [5.626, 4.54, 5.404], [3.855, 8.33, 7.719], [4.02, 8.399, 6.089], [4.667, 7.1, 5.353], [5.421, 1.825, 5.665], [1.115, 1.322, 7.845], [5.49, 10.215, 10.376], [2.792, 3.655, 7.68], [5.012, 0.698, 8.015], [2.661, 8.774, 8.741], [3.067, 4.83, 5.284], [6.255, 5.031, 16.44], [8.626, 5.834, 8.98], [7.432, 7.614, 17.413], [5.56, 1.865, 15.925], [2.22, 1.895, 23.319], [3.996, 0.08, 17.679], [3.921, 9.367, 19.228], [7.495, 0.038, 17.522], [7.469, 8.292, 22.892], [2.218, 5.706, 21.797], [0.469, 8.293, 22.894], [0.47, 3.042, 22.894], [7.47, 6.819, 21.504], [6.096, 9.581, 15.121], [0.468, 9.544, 21.31], [3.684, 7.032, 13.364], [0.47, 1.571, 21.504], [5.72, 7.147, 23.318], [0.47, 4.294, 21.311], [5.574, 6.538, 17.59], [9.217, 9.586, 23.265], [2.18, 0.136, 19.657], [2.179, 5.504, 19.754], [2.819, 9.616, 15.25], [9.218, 1.895, 23.318], [9.143, 0.171, 19.626], [3.97, 8.292, 22.895], [7.468, 1.57, 21.504], [5.682, 1.245, 17.801], [5.718, 5.706, 21.796], [3.709, 5.446, 17.568], [2.112, 3.028, 19.331], [5.766, 5.248, 19.409], [0.297, 8.22, 17.195], [2.219, 7.146, 23.32], [9.214, 8.194, 19.213], [5.718, 0.457, 21.794], [9.219, 7.145, 23.319], [5.75, 0.127, 19.652], [9.009, 6.331, 15.655], [3.967, 4.292, 21.313], [0.442, 9.377, 19.072], [7.468, 9.543, 21.308], [2.165, 6.95, 17.086], [3.967, 9.542, 21.311], [7.112, 2.434, 18.605], [2.216, 9.587, 23.268], [2.218, 0.457, 21.795], [0.469, 6.82, 21.505], [9.219, 0.457, 21.793], [5.719, 1.896, 23.319], [5.718, 4.338, 23.27], [5.553, 8.106, 19.065], [9.274, 5.593, 19.685], [7.469, 3.042, 22.894], [3.969, 1.57, 21.505], [0.682, 5.671, 17.685], [3.969, 6.819, 21.508], [7.467, 4.293, 21.311], [2.216, 4.337, 23.271], [7.665, 4.179, 19.253], [9.219, 5.706, 21.795], [7.425, 9.218, 19.092], [9.369, 2.974, 19.52], [8.456, 2.318, 16.238], [4.396, 8.662, 14.71], [3.723, 4.292, 19.249], [9.218, 4.335, 23.268], [0.317, 0.298, 17.659], [9.109, 1.602, 18.042], [5.719, 9.588, 23.267], [0.49, 4.239, 19.161], [9.374, 6.697, 17.753], [3.969, 3.042, 22.895], [0.834, 1.554, 15.321], [7.289, 0.968, 14.936], [4.494, 3.782, 15.813], [0.763, 9.935, 15.46], [4.356, 2.753, 18.112], [4.653, 4.65, 13.89], [2.312, 8.231, 18.722], [2.238, 8.063, 12.088], [5.981, 6.996, 14.352], [4.21, 7.614, 16.541], [7.243, 2.822, 13.72], [9.224, 7.865, 13.521], [8.535, 4.774, 17.568], [9.059, 10.09, 14.499], [2.291, 1.571, 17.773], [7.695, 8.053, 15.096], [1.527, 6.943, 15.212], [8.189, 4.243, 15.696], [0.029, 6.185, 14.318], [10.352, 4.172, 15.048]]}, "notes_on_the_results": {"known_limit": "Where our DFT code holds a lanthanide's 4f shell in the core, it uses pslibrary's PAW files with an added f projector. That projector was set by agreement with VASP, so a repeat in VASP isn't wholly independent. "}, "run_times": ["melt and quench of 2 cells with the learned potential PET-MAD, 64 runs (164 atoms): 2,870 to 5,125 s each on 4 vCPUs (AMD EPYC).", "r²SCAN relaxation in our DFT code, 128 runs (164 atoms): 122 to 1,159 s each on 16 vCPUs (AMD EPYC, Intel Xeon).", "HSE06 single point in our DFT code, 4 runs (164 atoms): 461 to 818 s each on 16 vCPUs (AMD EPYC, Intel Xeon)."]}